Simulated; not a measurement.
{"material": "amorphous SiO₂/largely crystalline HfO₂ with an oxide layer of 50% Sc and 50% Ta, at 10.9×10¹⁴ cations/cm²", "family": "thinner and thicker dipole layers between amorphous silica and largely crystalline hafnia", "design": {"dopant": "Ta", "codopant": "Sc", "share": 50, "cations": 12}, "added_cations_1e14_per_cm2": {"Sc": 5.44, "Ta": 5.44}, "method": "Learned potentials made this structure. NEP89 quenched the two films, and PET-MAD relaxed them, and then, with every mass set to 25 u, melted the middle of the stack at 5000 K, held it at 3200 K for 4.5 ps, cooled it to 1400 K in 9 ps and then to 100 K, and relaxed it. r²SCAN at 500 eV (PAW, Γ point, dipole correction) then relaxed it for up to 12 steps, towards 0.12 eV/Å. Atoms tagged 0 stayed where the potentials put them, and those tagged 2 moved as one body. The undoped stacks' and crystalline oxides' values were calculated beforehand in the DFT code, with the same PAW files. A threshold shift is the vacuum step of a blank, which is the same stack with a layer of HfO₂, less this stack's. The blank's layer has as many cations as this one. What HSE06 adds to the blank is taken from a blank with eight. No cell was tested for whether bonds still join the silica to the hafnia.", "check_against_measurements": "At this dose the method failed its check. With La, Al and Y, mean shifts from the blank were 0.37 V off, where predicting no shift gives 0.29, though the three came out in the measured order. From the stack with no layer, which wasn't the check's zero, they were 0.20 V off. The measured values were interpolated or scaled from other doses, and the other elements and quantities are unchecked at this one. Measured with Sc alone, in other stacks: −0.05 V for a whole film of its oxide, with fixed charge taken out (Adachi et al., ECS Transactions 11(4), 157, 2007). Measured with Ta alone, in other stacks: about +0.1 V from a cap of unknown dose (Sato et al., VLSI Symposium 2008).", "limits": "There is no silicon channel, gate metal or fixed charge, and the layer was put at the interface by hand. The potentials have no explicit long-range electrostatics. PET-MAD's energies favour large dipoles more than r²SCAN's do, so it probably exaggerates differences between layers. The slab's free faces can set its gap. The melt's height is fixed by an assumed volume for each oxide, which the added thickness mostly repeats.", "note": "This is one small glass. Its step scatters from glass to glass by 0.6 to 1.2 V, depending on the layer, so only the mean of many is a prediction. A state's shares are as the DFT code divides it among the atoms, and another division would give other shares.", "zero_of_the_shifts": "The blank only adds HfO₂ to HfO₂, which should shift nothing, yet its vacuum step lies 0.41 ± 0.05 V from that of the stack with no layer, for an unknown cause. So the zero of these shifts is unsure by about that much, and those from the blank were mostly more negative than the measured ones. This layer's mean shift is negative from the blank and positive from the stack with no layer, so the calculation doesn't show which way it moves a threshold.", "threshold_shift_of_all_cells_V": {"mean": -0.111, "standard_error": 0.075, "cells": 128, "mean_from_the_stack_with_no_layer": 0.299}, "r2SCAN": {"vacuum_step_hafnia_less_silica_eV": -1.1, "slab_gap_eV": 3.608, "highest_filled_state_shares": {"O": 0.94, "Si": 0.0, "Hf": 0.0, "Sc": 0.03, "Ta": 0.03}, "lowest_empty_state_shares": {"O": 0.38, "Si": 0.01, "Hf": 0.01, "Sc": 0.04, "Ta": 0.56}, "threshold_shift_V": 0.016, "largest_force_left_eV_per_angstrom": 0.092, "dopants": {"Sc": {"effective_coordination_number": 4.96, "oxygen_bond_angstrom": 2.058, "share_of_its_oxygens_on_Si": 0.15, "share_of_its_oxygens_on_Hf": 0.5}, "Ta": {"effective_coordination_number": 4.51, "oxygen_bond_angstrom": 1.908, "share_of_its_oxygens_on_Si": 0.22, "share_of_its_oxygens_on_Hf": 0.22}}, "Si_O_Si_bridges": 45, "oxygens_on_one_Si": 6, "O_O_bonds": 0}, "structure_from_the_learned_potentials": {"cell_angstrom": [10.5, 10.5, 31.0], "elements": "O O O Si O O Si O O Si Si Si O O Si Si O Si O Si O Si Si Si O O Si O Si O O O Si Si O O Si O O Si O O Si O O O O O O O O O O Si O Si Si O O Si O O O O O O O O Si O O O O O O O Hf Hf Hf Hf Hf Hf O Hf O Hf O O O O Hf O Hf O O O Hf O O Hf O O O O O O Hf Hf O O O O Hf Hf O O O O O O O O O O Hf O O O O O Hf Hf Hf Hf O Hf O Hf O O O O O Hf O Sc Sc O Sc O O O Sc O Ta O O O O Ta O O Sc O O O O O O Ta Ta O O Ta O O Sc O Ta O", "tags": "100100001000001110111101111100100010100001000010111100110001100001110101211222212111111212221122221122111111212121212111212221212211222212121221111111111111111111111111111111111111", "positions_angstrom": [[1.158, 10.02, 13.068], [1.394, 6.51, 7.647], [8.62, 4.161, 5.39], [0.714, 6.498, 11.005], [8.257, 10.079, 8.93], [5.277, 7.773, 5.862], [3.845, 8.242, 6.43], [9.301, 0.424, 6.828], [4.874, 8.298, 10.448], [4.896, 7.31, 9.14], [1.675, 0.043, 9.016], [8.517, 4.153, 8.518], [9.757, 8.275, 7.561], [2.667, 0.768, 7.979], [8.482, 10.04, 10.542], [7.34, 2.392, 11.095], [6.127, 2.511, 12.206], [6.628, 7.547, 6.716], [4.432, 5.864, 9.747], [2.471, 9.446, 13.83], [4.265, 1.996, 10.311], [7.157, 8.953, 12.978], [4.367, 3.67, 6.433], [4.518, 8.073, 12.043], [10.022, 9.8, 10.919], [10.131, 5.587, 11.785], [8.678, 4.952, 11.437], [1.21, 7.906, 11.649], [2.022, 5.938, 6.265], [6.277, 7.185, 8.283], [7.665, 8.959, 11.42], [3.202, 4.806, 6.298], [3.911, 0.792, 6.968], [8.727, 9.536, 7.479], [6.585, 2.703, 9.68], [3.847, 7.892, 8.034], [0.968, 9.528, 11.546], [3.892, 2.138, 6.01], [4.679, 3.568, 8.022], [0.535, 7.675, 8.368], [0.061, 2.708, 6.559], [8.512, 3.353, 11.654], [7.195, 4.681, 6.06], [7.486, 8.92, 6.648], [1.434, 8.998, 8.612], [0.747, 5.16, 5.548], [8.158, 8.052, 13.904], [3.81, 9.864, 6.187], [10.445, 6.988, 9.681], [7.984, 0.951, 11.095], [5.842, 8.002, 12.945], [4.031, 1.781, 13.18], [7.202, 4.192, 7.598], [10.064, 4.243, 6.21], [7.669, 5.672, 12.486], [3.559, 5.492, 11.082], [5.148, 2.332, 8.951], [7.341, 6.294, 5.999], [0.371, 0.977, 8.814], [4.479, 2.561, 11.848], [1.997, 10.394, 10.598], [2.702, 7.331, 5.675], [9.688, 4.899, 7.661], [8.979, 2.593, 8.635], [5.714, 4.137, 5.582], [1.984, 5.545, 10.71], [3.959, 4.085, 11.737], [8.323, 5.046, 9.854], [9.943, 1.676, 7.683], [3.817, 6.628, 12.197], [5.21, 1.019, 7.964], [3.61, 9.252, 12.673], [9.952, 0.794, 25.61], [0.687, 7.282, 16.609], [1.359, 9.448, 19.938], [1.203, 3.188, 23.594], [2.955, 4.605, 24.075], [1.203, 1.942, 25.182], [8.208, 7.187, 25.185], [7.962, 8.193, 17.675], [6.455, 4.606, 24.075], [8.202, 3.185, 21.526], [9.357, 1.368, 18.283], [8.198, 8.277, 21.372], [9.884, 7.03, 21.403], [2.963, 0.34, 20.273], [4.58, 1.651, 19.931], [8.214, 8.436, 23.603], [3.445, 0.163, 18.162], [1.204, 5.715, 23.795], [9.955, 9.851, 24.088], [1.206, 8.437, 23.602], [1.114, 2.83, 21.42], [9.994, 9.564, 21.81], [9.958, 8.483, 25.564], [2.954, 8.485, 25.558], [8.204, 1.94, 25.18], [2.952, 3.237, 25.55], [5.957, 8.728, 17.407], [6.467, 5.646, 20.002], [9.953, 3.236, 25.555], [4.703, 0.467, 23.791], [7.934, 7.23, 19.514], [7.657, 2.082, 15.542], [8.055, 9.903, 20.025], [2.879, 6.985, 21.716], [4.677, 8.135, 21.549], [2.936, 5.509, 20.274], [4.706, 5.719, 23.787], [9.984, 4.28, 21.927], [6.452, 3.236, 25.546], [3.008, 4.344, 21.949], [2.952, 9.853, 24.084], [6.263, 0.302, 20.269], [2.959, 6.042, 25.603], [2.927, 1.83, 21.744], [8.206, 0.463, 23.796], [6.404, 4.365, 21.93], [1.295, 4.261, 20.036], [6.594, 1.875, 21.446], [2.954, 0.797, 25.606], [8.156, 4.478, 19.985], [1.202, 0.465, 23.797], [4.701, 3.193, 23.592], [6.454, 9.854, 24.083], [9.658, 1.814, 21.178], [6.456, 6.043, 25.602], [2.928, 9.553, 21.956], [8.21, 3.187, 23.594], [8.206, 5.716, 23.791], [10.049, 0.208, 19.846], [4.691, 3.025, 21.487], [4.702, 1.942, 25.176], [4.707, 7.189, 25.182], [9.955, 6.041, 25.607], [9.956, 4.602, 24.08], [6.436, 9.556, 21.982], [1.206, 7.188, 25.186], [4.68, 4.37, 19.973], [6.457, 8.485, 25.555], [1.254, 1.414, 19.909], [4.705, 8.441, 23.599], [6.452, 0.796, 25.604], [1.138, 8.113, 21.507], [6.478, 7.048, 21.548], [4.488, 1.969, 17.848], [4.246, 9.849, 16.618], [4.216, 3.767, 15.017], [6.159, 1.54, 14.305], [9.807, 8.996, 18.424], [2.842, 2.43, 16.851], [1.502, 5.214, 15.558], [10.07, 5.426, 20.03], [8.169, 9.903, 16.554], [2.975, 2.114, 15.017], [5.713, 3.456, 17.361], [10.024, 5.002, 17.955], [9.383, 5.105, 14.642], [2.872, 10.449, 15.039], [5.066, 4.804, 16.323], [4.55, 6.872, 19.865], [1.318, 6.822, 19.649], [1.141, 8.291, 18.283], [8.577, 6.858, 16.281], [5.052, 1.048, 15.92], [6.213, 5.951, 17.934], [3.507, 5.521, 17.446], [1.422, 2.546, 14.395], [2.231, 7.966, 14.467], [10.264, 5.656, 16.299], [2.604, 6.743, 15.864], [6.535, 5.306, 15.124], [2.961, 8.188, 17.228], [7.912, 6.195, 14.316], [6.815, 10.385, 13.588], [4.472, 6.764, 15.6], [4.74, 7.245, 17.923], [4.699, 9.525, 20.111], [7.929, 1.114, 17.107], [6.488, 0.99, 18.321]]}, "structure_after_r2SCAN": {"cell_angstrom": [10.5, 10.5, 31.0], "elements": "O O O Si O O Si O O Si Si Si O O Si Si O Si O Si O Si Si Si O O Si O Si O O O Si Si O O Si O O Si O O Si O O O O O O O O O O Si O Si Si O O Si O O O O O O O O Si O O O O O O O Hf Hf Hf Hf Hf Hf O Hf O Hf O O O O Hf O Hf O O O Hf O O Hf O O O O O O Hf Hf O O O O Hf Hf O O O O O O O O O O Hf O O O O O Hf Hf Hf Hf O Hf O Hf O O O O O Hf O Sc Sc O Sc O O O Sc O Ta O O O O Ta O O Sc O O O O O O Ta Ta O O Ta O O Sc O Ta O", "tags": "100100001000001110111101111100100010100001000010111100110001100001110101211222212111111212221122221122111111212121212111212221212211222212121221111111111111111111111111111111111111", "positions_angstrom": [[1.146, 10.048, 13.032], [1.394, 6.51, 7.647], [8.62, 4.161, 5.39], [0.702, 6.497, 10.997], [8.257, 10.079, 8.93], [5.277, 7.773, 5.862], [3.845, 8.242, 6.43], [9.301, 0.424, 6.828], [4.876, 8.303, 10.44], [4.896, 7.31, 9.14], [1.675, 0.043, 9.016], [8.517, 4.153, 8.518], [9.757, 8.275, 7.561], [2.667, 0.768, 7.979], [8.465, 10.037, 10.533], [7.345, 2.389, 11.078], [6.123, 2.536, 12.175], [6.628, 7.547, 6.716], [4.42, 5.871, 9.735], [2.47, 9.492, 13.773], [4.26, 1.999, 10.297], [7.144, 8.943, 12.93], [4.367, 3.67, 6.433], [4.514, 8.075, 12.028], [10.003, 9.786, 10.904], [10.117, 5.587, 11.774], [8.668, 4.954, 11.413], [1.198, 7.907, 11.637], [2.022, 5.938, 6.265], [6.277, 7.185, 8.283], [7.627, 8.948, 11.367], [3.202, 4.806, 6.298], [3.911, 0.792, 6.968], [8.727, 9.536, 7.479], [6.591, 2.693, 9.662], [3.847, 7.892, 8.034], [0.949, 9.527, 11.524], [3.892, 2.138, 6.01], [4.679, 3.568, 8.022], [0.535, 7.675, 8.368], [0.061, 2.708, 6.559], [8.521, 3.353, 11.617], [7.195, 4.681, 6.06], [7.486, 8.92, 6.648], [1.434, 8.998, 8.612], [0.747, 5.16, 5.548], [8.18, 8.064, 13.824], [3.81, 9.864, 6.187], [10.438, 6.982, 9.671], [7.981, 0.949, 11.095], [5.841, 7.966, 12.928], [4.018, 1.798, 13.141], [7.202, 4.192, 7.598], [10.064, 4.243, 6.21], [7.62, 5.684, 12.396], [3.543, 5.506, 11.064], [5.148, 2.332, 8.951], [7.341, 6.294, 5.999], [0.371, 0.977, 8.814], [4.475, 2.583, 11.82], [1.991, 10.39, 10.592], [2.702, 7.331, 5.675], [9.688, 4.899, 7.661], [8.979, 2.593, 8.635], [5.714, 4.137, 5.582], [1.972, 5.548, 10.693], [3.962, 4.102, 11.705], [8.314, 5.058, 9.834], [9.943, 1.676, 7.683], [3.788, 6.644, 12.18], [5.21, 1.019, 7.964], [3.629, 9.282, 12.639], [9.817, 0.695, 25.469], [0.626, 7.257, 16.483], [1.254, 9.398, 19.796], [1.068, 3.088, 23.453], [2.82, 4.506, 23.934], [1.068, 1.843, 25.041], [8.073, 7.088, 25.044], [7.868, 8.16, 17.578], [6.32, 4.507, 23.934], [8.079, 3.106, 21.387], [9.296, 1.29, 18.13], [8.082, 8.2, 21.244], [9.772, 6.957, 21.275], [2.852, 0.29, 20.136], [4.488, 1.581, 19.834], [8.079, 8.337, 23.462], [3.378, 0.186, 18.043], [1.069, 5.616, 23.654], [9.82, 9.752, 23.947], [1.071, 8.338, 23.461], [0.984, 2.764, 21.276], [9.878, 9.486, 21.677], [9.824, 8.384, 25.424], [2.819, 8.386, 25.417], [8.069, 1.841, 25.039], [2.817, 3.138, 25.409], [5.868, 8.738, 17.342], [6.354, 5.58, 19.881], [9.818, 3.137, 25.414], [4.568, 0.368, 23.65], [7.837, 7.152, 19.4], [7.653, 2.076, 15.414], [7.944, 9.816, 19.895], [2.75, 6.911, 21.591], [4.554, 8.068, 21.413], [2.815, 5.442, 20.139], [4.571, 5.62, 23.646], [9.854, 4.196, 21.789], [6.317, 3.137, 25.405], [2.888, 4.269, 21.803], [2.817, 9.754, 23.943], [6.156, 0.229, 20.141], [2.824, 5.943, 25.462], [2.803, 1.765, 21.604], [8.071, 0.364, 23.655], [6.275, 4.293, 21.781], [1.167, 4.203, 19.906], [6.484, 1.798, 21.32], [2.819, 0.698, 25.465], [8.039, 4.411, 19.847], [1.067, 0.366, 23.656], [4.566, 3.094, 23.451], [6.319, 9.755, 23.942], [9.518, 1.739, 21.021], [6.321, 5.944, 25.462], [2.808, 9.478, 21.813], [8.075, 3.088, 23.453], [8.072, 5.617, 23.65], [9.94, 0.139, 19.705], [4.573, 2.963, 21.351], [4.568, 1.844, 25.035], [4.572, 7.09, 25.04], [9.82, 5.942, 25.466], [9.821, 4.503, 23.939], [6.307, 9.474, 21.842], [1.071, 7.089, 25.045], [4.558, 4.288, 19.813], [6.322, 8.386, 25.414], [1.131, 1.352, 19.783], [4.57, 8.342, 23.458], [6.317, 0.697, 25.463], [1.023, 8.046, 21.365], [6.362, 6.97, 21.422], [4.462, 1.996, 17.779], [4.206, 9.863, 16.532], [4.152, 3.813, 14.911], [6.128, 1.539, 14.236], [9.701, 8.911, 18.306], [2.822, 2.479, 16.777], [1.45, 5.227, 15.404], [9.943, 5.372, 19.895], [8.05, 9.87, 16.45], [2.934, 2.166, 14.944], [5.697, 3.465, 17.238], [9.955, 4.969, 17.816], [9.304, 5.092, 14.518], [2.864, 10.511, 14.961], [5.021, 4.829, 16.23], [4.44, 6.791, 19.766], [1.211, 6.774, 19.521], [1.058, 8.248, 18.157], [8.52, 6.845, 16.176], [5.05, 1.064, 15.865], [6.112, 5.966, 17.81], [3.419, 5.533, 17.328], [1.387, 2.57, 14.298], [2.22, 8.019, 14.402], [10.211, 5.627, 16.163], [2.557, 6.746, 15.764], [6.47, 5.298, 15.017], [2.894, 8.199, 17.131], [7.848, 6.209, 14.234], [6.769, 10.372, 13.515], [4.434, 6.794, 15.526], [4.643, 7.27, 17.852], [4.585, 9.449, 19.964], [7.848, 1.09, 16.982], [6.434, 0.993, 18.242]]}, "run_times": ["melt and quench of 2 cells with the learned potential PET-MAD, 64 runs (180 atoms): 2,666 to 7,675 s each on 4 vCPUs (AMD EPYC, Intel Xeon).", "r²SCAN relaxation, 128 runs (180 atoms): 144 to 955 s each on 16 vCPUs (AMD EPYC, Intel Xeon).", "HSE06 single point, 4 runs (180 atoms): 532 to 933 s each on 16 vCPUs (AMD EPYC)."]}